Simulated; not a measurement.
{"formula": "TiTaSe4", "space_group": "P2/m", "property": "orbital make-up of the electronic states", "method": {"name": "r²SCAN+rVV10, with Löwdin's projections of the states", "program": "our DFT code", "known_error": "In our tests on 61 crystals, our DFT code and VASP agreed within 0.05 eV on a centre and 1 point on a share nine times in ten, but another choice of orbitals often changes a share by 10 to 60% of itself, and typically moves a centre by 0.1 eV, or by 0.3 for an early metal's d and 0.7 for a metal's p."}, "notes": ["Our DFT code projects the states on free atoms' orbitals, made orthogonal by Löwdin's method, and our own script averages over energy, so counts and shares are approximate.", "A shell's centre is the mean energy of the middle 80% of its filled states, over all its element's atoms, and its marks are the means around their 10% and 90% points. Its count includes its share of the bonds, so a formally empty shell has one too.", "Energies are from the Fermi level, and states are counted down to −17 eV. A shell may have gaps between its marks, so its centre is a mean and needn't be a level. Weight in a distant band can pull a mark far out, and the centre too.", "Densities of states are of both spins, and are converged to about 5%, except beside narrow peaks and in dips. Those at the Fermi level are averaged over about 0.1 eV, so beside a steep edge they take in its tail.", "The rest of the states lies in shells that aren't named, such as most elements' outer s, or in no orbital, as between the atoms. Most metals' empty p shells aren't projected on, so their neighbours' counts and shares take in part of that weight.", "These states are calculated without spin–orbit coupling, which would split Se 4p and Ta 5d."], "structure": {"cell": {"a": 6.102, "b": 3.514, "c": 6.193, "beta": 89.93}, "sites": [["Ti", "1a", 0, 0, 0], ["Ta", "1e", 0.5, 0.5, 0], ["Se", "2m", 0.3308, 0, 0.7428], ["Se", "2n", 0.1644, 0.5, 0.2521]], "relaxed_in": "r²SCAN+rVV10", "starting_structure": "a calculated one from the Materials Project"}, "values": {"filled_shells": {"Ti 3d": {"electrons_per_atom": 2.7, "centre_eV": -3.01, "lower_mark_eV": null, "upper_mark_eV": -0.6}, "Ta 5d": {"electrons_per_atom": 3.8, "centre_eV": null, "lower_mark_eV": null, "upper_mark_eV": -0.8}, "Se 4p": {"electrons_per_atom": 4.4, "centre_eV": -3.49, "lower_mark_eV": -5.4, "upper_mark_eV": -1.7}}, "states_at_the_fermi_level_per_eV_per_atom": 0.38, "mean_states_per_eV_per_atom_in_ranges_from_the_fermi_level": {"−1.5 to 0 eV": 0.25, "−0.3 to 0 eV": 0.38, "0 to 0.3 eV": 0.52, "0 to 1.5 eV": 0.7}, "shares_at_the_fermi_level_percent": {"Ti 3d": 38, "Ta 5d": 36, "Se 4p": 22, "the rest": 4}, "states_at_the_fermi_level_per_eV_per_atom_of_its_element": {"Ti 3d": 0.86, "Ta 5d": 0.82, "Se 4p": 0.12}}, "ground_state": {"method": "r²SCAN+rVV10", "program": "our DFT code", "energy_above_hull_meV_per_atom": 3, "magnetic_order": "none"}, "notes_on_the_results": {"notes": ["Part of Ta 5d lies far down, among the s bands, which pull its lower mark down to −9.5 eV, and can pull its centre too, which comes out at −3.74 eV, so neither is given as a value.", "Part of Ti 3d lies far down, among the s bands, which pull its lower mark down to −7.3 eV, so that isn't given as a value.", "Within 1.5 eV of the Fermi level the density of states, per eV and atom and averaged over about 0.1 eV, is highest (1.05) at +1.35 eV. Within 1.5 eV of the Fermi level it is lowest (0.13) at −0.65 eV."]}, "run_times": {"this_property": ["Our DFT code, r²SCAN+rVV10 single point with density of states (6 atoms, 360 k-points, 2,299-point k-mesh for the density of states): 32 s on 16 vCPUs (AMD EPYC)."]}}